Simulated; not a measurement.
{"formula": "BaSr5Zn6", "space_group": "Cmmm", "property": "orbital make-up of the electronic states", "method": {"name": "r²SCAN, with Löwdin's projections of the states", "program": "our DFT code", "known_error": "In our tests on 61 crystals, our DFT code and VASP agreed within 0.05 eV on a centre and 1 point on a share nine times in ten, but another choice of orbitals often changes a share by 10 to 60% of itself, and typically moves a centre by 0.1 eV, or by 0.3 for an early metal's d and 0.7 for a metal's p."}, "notes": ["Our DFT code projects the states on free atoms' orbitals, made orthogonal by Löwdin's method, and our own script averages over energy, so counts and shares are approximate.", "A shell's centre is the mean energy of the middle 80% of its filled states, over all its element's atoms, and its marks are the means around their 10% and 90% points. Its count includes its share of the bonds, so a formally empty shell has one too.", "In our tests against measurement (in arXiv:1505.05245 and arXiv:2007.11150), r²SCAN put the d states of Zn and Cd 1.6 to 3.2 eV too high.", "Energies are from the Fermi level, and states are counted down to −17 eV. A shell may have gaps between its marks, so its centre is a mean and needn't be a level. Weight in a distant band can pull a mark far out, and the centre too.", "Densities of states are of both spins, and are converged to about 5%, except beside narrow peaks and in dips. Those at the Fermi level are averaged over about 0.1 eV, so beside a steep edge they take in its tail.", "The rest of the states lies in shells that aren't named, such as most elements' outer s, or in no orbital, as between the atoms. Most metals' empty p shells aren't projected on, so their neighbours' counts and shares take in part of that weight.", "The empty d shells of Ba and Sr are projected on for the shares, and not for the counts.", "The d shells of Ba and Sr are wide enough to take in part of the neighbours' states, so their weight at the Fermi level can be too high.", "These states are calculated without spin–orbit coupling, which would split Ba 5p."], "values": {"filled_shells": {"Ba 5p": {"electrons_per_atom": 6.0, "centre_eV": -13.86, "lower_mark_eV": -13.9, "upper_mark_eV": -13.8}, "Zn 3d": {"electrons_per_atom": 10.0, "centre_eV": -7.19, "lower_mark_eV": -7.2, "upper_mark_eV": -7.1}}, "states_at_the_fermi_level_per_eV_per_atom": 0.65, "mean_states_per_eV_per_atom_in_ranges_from_the_fermi_level": {"−1.5 to 0 eV": 0.61, "−0.3 to 0 eV": 0.74, "0 to 0.3 eV": 0.64, "0 to 1.5 eV": 0.6}, "shares_at_the_fermi_level_percent": {"Sr 4d": 49, "Ba 5d": 12, "the rest": 39}, "states_at_the_fermi_level_per_eV_per_atom_of_its_element": {"Ba 5d": 0.9, "Sr 4d": 0.76, "Zn 3d": 0.005}}, "structure": {"cell": {"a": 5.556, "b": 16.651, "c": 7.806}, "sites": [["Ba", "2a", 0, 0, 0], ["Sr", "2d", 0, 0, 0.5], ["Sr", "4i", 0, 0.3327, 0], ["Sr", "4j", 0, 0.3341, 0.5], ["Zn", "4l", 0, 0.5, 0.2586], ["Zn", "8n", 0, 0.1694, 0.2548]], "relaxed_in": "r²SCAN", "starting_structure": "a calculated one from the Alexandria database"}, "ground_state": {"method": "r²SCAN", "program": "our DFT code", "energy_above_hull_meV_per_atom": 42, "magnetic_order": "none"}, "notes_on_the_results": {"notes": ["Within 1.5 eV of the Fermi level the density of states, per eV and atom and averaged over about 0.1 eV, is highest (0.99) at −0.50 eV. Within 1.5 eV of the Fermi level it is lowest (0.20) at the lower end of that range."]}, "run_times": {"this_property": ["Our DFT code, r²SCAN single point with density of states, 2 runs (12 atoms, 245 k-points, 1,521-point k-mesh for the density of states): 54 to 64 s each on 16 vCPUs (AMD EPYC).", "Of these, the runs added for the analysis of the shells (methods run: r²SCAN) used 14 vCPU-minutes.", "Of these, the runs added for the analysis of the Fermi level (methods run: r²SCAN) used 17 vCPU-minutes.", "A calculation may also rest on runs that weren't added for it."]}}